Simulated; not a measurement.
{"formula": "Sr2Cu(AsO4)2", "space_group": "C2/m", "property": "relaxed structure and formation energy", "method": {"name": "r²SCAN+U (U = 3 eV on Cu)", "program": "dft", "known_error": "On oxides, oxysalts and halides of mono- and divalent Cu in our tests, each left out of the fit of its elements' energies, it missed measured formation enthalpies by 0.02 eV per atom on average. Its competing phases and elements may have used any of our builds. Put on one zero, their energies agreed within 0.13 meV per atom in nine of ten, but about one magnetic run in fifty ended in another state."}, "notes": ["A learned potential took the relaxation's first steps, and DFT finished it. No distortion of lower symmetry was looked for, except any that an order of spins or orbitals brings, so the crystal may be unstable against one.", "The energies of the metals with a U, and of O₂, F₂ and Cl₂, each have a shift that is fitted to measured formation enthalpies.", "A label such as O1 counts that element's sites, in the structure's order.", "Our list of phases has no other structure of this formula, so none was compared.", "Its gap is called direct or indirect in the zone of the magnetic cell, which is twice as large as the crystal's primitive cell and folds its bands.", "In our tests on ten oxides and oxychlorides of divalent Cu, the gap in r²SCAN with a U missed measured ones by 0.4 eV on average, and was from 1.0 too narrow to 0.4 too wide.", "r²SCAN+U can choose the wrong magnetic order, or give one to a crystal that really has none."], "caution": "Some of these results are doubtful; see the notes after them.", "values": {"formation_energy_eV_per_atom": -2.131, "energy_above_hull_meV_per_atom": 9, "band_gap_eV": 2.53, "gap_is_direct": false, "least_direct_gap_eV": 2.61, "density_g_per_cm3": 4.29, "volume_Å3_per_atom": 15.39, "magnetic_order": "antiferromagnetic", "kind_of_order_is_decided_in_this_method": true, "net_moment_μB_per_formula_unit": 0.0, "dimensions_of_bonding": 3, "is_polar": false, "nearest_neighbours_Å": {"As–O": 1.66, "Cu–O": 1.94, "Sr–O": 2.45}, "neighbours": {"Sr": "9 O at 2.45 to 3.12 Å", "Cu": "4 O at 1.94 Å [CuO₄ square, angles 83 to 97°]", "As": "4 O (1 at 1.66, 1 at 1.68 and 2 at 1.71 Å) [AsO₄ tetrahedron, angles 104 to 114°]", "O1": "1 As at 1.68 Å and 3 Sr (2 at 2.81 and 1 at 3.12 Å)", "O2": "1 As at 1.66 Å and 2 Sr at 2.45 and 2.52 Å", "O3": "1 As at 1.71 Å, 1 Cu at 1.94 Å (As–O–Cu 123°) and 2 Sr at 2.71 and 2.76 Å"}, "shortest_distances_of_other_pairs_Å": {"Sr–As": 3.37, "Sr–Cu": 3.76}, "lowest_mixture_of_other_formulas": [{"formula": "Sr3(AsO4)2", "space_group": "R-3m", "share_of_atoms": 0.5, "formation_energy_eV_per_atom": -2.61, "structure_is_from": "the Materials Project"}, {"formula": "SrCuAs2O7", "space_group": "P2_1/c", "share_of_atoms": 0.423, "formation_energy_eV_per_atom": -1.824, "structure_is_from": "the Materials Project"}, {"formula": "CuO", "space_group": "C2/c", "share_of_atoms": 0.077, "formation_energy_eV_per_atom": -0.813, "structure_is_from": "the Materials Project"}], "energy_above_that_mixture_meV_per_atom": 9}, "structure": {"cell": {"a": 11.82, "b": 5.257, "c": 6.8, "beta": 108.74}, "sites": [["Sr", "4i", 0.3314, 0, 0.276], ["Cu", "2a", 0, 0, 0], ["As", "4i", 0.3553, 0, 0.787], ["O", "4i", 0.2139, 0, 0.6262], ["O", "4i", 0.4519, 0, 0.6556], ["O", "8j", 0.1297, 0.244, 0.0508]], "relaxed_in": "r²SCAN+U (U = 3 eV on Cu)", "before_relaxation": {"source": "a calculated one, made by putting other elements into a structure from the Materials Project or the Crystallography Open Database and relaxing it with the learned potential PET-OMat", "space_group": "C2/m", "cell": {"a": 11.996, "b": 5.301, "c": 6.975, "beta": 109.25}, "sites": [["Sr", "4i", 0.3349, 0, 0.2713], ["Cu", "2a", 0, 0, 0], ["As", "4i", 0.3535, 0, 0.784], ["O", "4i", 0.2096, 0, 0.6311], ["O", "4i", 0.4484, 0, 0.6498], ["O", "8j", 0.1295, 0.2427, 0.0514]]}}, "notes_on_the_results": {"notes": ["The hull is built from a list of measured and predicted phases of these elements, in the same method. Most of those were relaxed by a learned potential and then loosely by DFT, which in a few left the potential's cell as it was. Where a further search of such a phase's structure and magnetic order ended lower and lowers the hull, that result counts.", "The formation energy is relative to fcc Sr (ferromagnetic in r²SCAN, unlike the real metal; the moments lower it by about 8 meV per atom), Cu's fitted energy, black As (not its usual form) and O₂'s fitted energy.", "Occupations of the d shells' natural orbitals, out of 1 for each spin, with U = 3 eV on Cu: Cu, majority 1.00 × 2, 0.99 × 2, 0.98 and minority 1.00 × 3, 0.98, 0.33.", "The electrons with a U may settle in several states, and this is the lowest that a search found in this cell."]}, "run_times": {"relaxation_and_ground_state": ["The learned potential PET-MAD, first guess at the structure, which DFT may not use (13 atoms): 12 s on 4 vCPUs (Intel Xeon).", "r²SCAN+U single point, 8 runs (13 atoms): from 7 s (50 k-points, spin-polarised) to 40 s (245 k-points, spin-polarised) on 4 vCPUs, summing to 2.2 min.", "r²SCAN+U single point, 9 runs (spin-polarised): from 8 s (26 atoms, 25 k-points, light settings) to 27 s (26 atoms, 120 k-points) on 16 vCPUs (AMD EPYC), summing to 1.8 min.", "r²SCAN+U search for the lowest filling of the orbitals, 2 runs (spin-polarised, light settings): 8 s (13 atoms, 15 k-points) and 29 s (26 atoms, 8 k-points) on 4 vCPUs.", "r²SCAN+U relaxation (13 atoms, 50 k-points, spin-polarised, 5 steps): 18 s on 4 vCPUs (Intel Xeon 6975P-C).", "r²SCAN+U single point with band energies, 2 runs (26 atoms, 120 k-points, spin-polarised): 35 s (bands at 22 k-points) and 55 s (bands at 78 k-points) on 16 vCPUs (AMD EPYC).", "Together these used 66 vCPU-minutes."]}}